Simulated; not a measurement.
{"formula": "Y2V2O7", "space_group": "Fd-3m", "property": "electronic permittivity and Born charges", "method": {"name": "HSE06 perturbation theory, with the ions held, on the structure from r²SCAN+U (U = 1 eV on V), in its magnetic order", "program": "dft", "known_error": "In our tests of HSE06 on 15 magnetic insulators, beside four in which it gave no value or didn't finish, the electronic permittivity was typically 6% from the measured one, and no crystal's mean error was much over 10%, except in two compounds of Eu, whose values were 20 and 51% too high."}, "notes": ["The indices and the reflectance, at normal incidence, hold well below the gap and above the vibrations, and the polarisability is by Clausius and Mossotti's relation.", "Tensors have x along a and y in the plane of a and b, and a Born tensor is that of the atom at its site's listed position, with a row for each direction of the field. An element's sites are numbered in the structure's order.", "The structure's stability wasn't tested in HSE06.", "The remaining notes are on the crystal's structure and ground state.", "r²SCAN+U can choose the wrong magnetic order, or give one to a crystal that really has none.", "A U can give moments to a compound with one d electron that really has none, as it does the metal SrVO₃, and VO₂, whose ions really pair."], "caution": "Some of these results are doubtful; see the notes after them.", "values": {"electronic_permittivity": 5.48, "refractive_index": 2.34, "principal_refractive_indices": [2.342, 2.342, 2.342], "birefringence": 0.0, "reflectance_below_the_gap": 0.161, "electronic_polarisability_Å3_per_formula_unit": 17.9, "electronic_permittivity_tensor": [[5.48, 0, 0], [0, 5.48, 0], [0, 0, 5.48]], "born_charges_e": [{"site": "Y", "mean": 3.87, "tensor": [[3.87, 0.05, 0.05], [0.05, 3.87, 0.05], [0.05, 0.05, 3.87]]}, {"site": "V", "mean": 6.33, "tensor": [[6.33, -0.09, -0.09], [-0.09, 6.33, -0.09], [-0.09, -0.09, 6.33]]}, {"site": "O1", "mean": -2.62}, {"site": "O2", "mean": -2.97, "tensor": [[-2.16, 0, 0], [0, -3.37, -1.49], [0, -1.49, -3.37]]}]}, "structure": {"origin_choice": 2, "cell": {"a": 10.002}, "sites": [["Y", "16c", 0, 0, 0], ["V", "16d", 0.5, 0.5, 0.5], ["O", "8a", 0.125, 0.125, 0.125], ["O", "48f", 0.4201, 0.125, 0.125]], "relaxed_in": "r²SCAN+U (U = 1 eV on V)", "starting_structure": "a calculated one from the Materials Project"}, "ground_state": {"method": "r²SCAN+U", "program": "dft", "energy_above_hull_meV_per_atom": 40, "magnetic_order": "ferromagnetic"}, "notes_on_the_results": {"notes": ["Where the gap without exact exchange is narrow or closed, as it is here, HSE06's electronic permittivity can be far off.", "The remaining notes are on the crystal's structure and ground state.", "Learned potentials relaxed some other structures of this formula and put them higher, and DFT didn't calculate them, so one may still be lower."]}, "run_times": {"this_property": ["HSE06 single point (22 atoms, 3×3×3 k-mesh, spin-polarised): 35 s on 16 vCPUs (AMD EPYC).", "HSE06 DFPT permittivity and Born charges with their ground state (22 atoms, 3×3×3 k-mesh, 6×6×6 k-mesh for the field's response in a reduced basis, 2×2×2 k-mesh for the exact exchange in that response, spin-polarised): 19 min on 16 vCPUs (AMD EPYC).", "Together these used 5.1 vCPU-hours."]}}